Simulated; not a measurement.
{"formula": "Ga2Al4O8(O2)", "space_group": "Pnnm", "property": "band gap", "method": {"name": "HSE06, without phonons or spin–orbit coupling, but for the values that name the coupling", "program": "dft"}, "notes": ["HSE06's band edges were sought on its k-mesh, at points where the ground state's bands lie at or near their edges, and where its own levels pointed to a narrower gap. So a place that symmetry doesn't fix is usually taken from those bands, and is only rough.", "Coordinates of k are in the reciprocal axes of the conventional cell."], "values": {"band_gap_eV": 5.66, "gap_type": "indirect", "valence_top_at": "Γ", "conduction_bottom_at": "near k = (0, 0.33, 0)", "least_direct_gap_eV": 5.72, "least_direct_gap_at": "near k = (0, 0.33, 0)", "band_gap_with_spin_orbit_eV": 5.66}, "structure": {"cell": {"a": 7.838, "b": 8.345, "c": 5.875}, "sites": [["Ga", "4g", 0.1984, 0.2794, 0], ["Al", "4e", 0, 0, 0.2493], ["Al", "4g", 0.2073, 0.7004, 0], ["O", "4g", 0.006, 0.5869, 0], ["O", "4g", 0.1019, 0.8844, 0], ["O", "4g", 0.3821, 0.4057, 0], ["O", "8h", 0.1757, 0.1609, 0.2556]], "relaxed_in": "r²SCAN", "starting_structure": "a calculated one from the Alexandria database"}, "ground_state": {"method": "r²SCAN", "program": "dft", "energy_above_hull_meV_per_atom": 111, "band_gap_eV": 4.29, "magnetic_order": "none"}, "notes_on_the_results": {"notes": ["At their nearest, the two edges' k-points lie 0.25 Å⁻¹ apart.", "Spin–orbit coupling doesn't change the gap in r²SCAN on this structure, and so is taken not to change HSE06's."], "on_the_method": {"known_error": "In our tests on crystals other than halides to which it gave 4 to 6 eV, HSE06 missed 14 measured band gaps by 0.4 eV on average, nearly always too narrow, and 28 edges of absorption by as much, either way."}}, "run_times": {"this_property": ["HSE06 single point with band energies (32 atoms, 16 k-points, bands at 1 k-point): 16 s on 16 vCPUs (AMD EPYC).", "r²SCAN+SOC single point with band energies (32 atoms, 24 k-points, with a search for the band edges over many further k-points): 18 s on 16 vCPUs (AMD EPYC).", "Together these used 9.1 vCPU-minutes.", "Of these, the runs added for a study of the band edges with spin–orbit coupling (methods run: r²SCAN+SOC) used 4.8 vCPU-minutes.", "A calculation may also rest on runs that weren't added for it."]}}